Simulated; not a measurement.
{"formula": "Ba2NbSbO6", "space_group": "Pmmn", "property": "relaxed structure and formation energy", "method": {"name": "r²SCAN", "program": "dft", "known_error": "On oxides and halides in our tests, it missed measured formation enthalpies by 0.07 eV per atom and volumes by 1% on average. Its competing phases and elements may have used any of our builds. Put on one zero, their energies agreed within 0.13 meV per atom in nine of ten, but about one magnetic run in fifty ended in another state."}, "notes": ["A learned potential took the relaxation's first steps, and DFT finished it. No distortion of lower symmetry was looked for, except any that an order of spins or orbitals brings, so the crystal may be unstable against one.", "The values with spin–orbit coupling rest on a further run, with no atom moved. All the others leave it out.", "The hull is built from a list of measured and predicted phases of these elements, in the same method. Most of those were relaxed by a learned potential and then loosely by DFT, which in a few left the potential's cell as it was.", "In our tests the cohesive energies of 22 transition metals missed by 0.4 eV per atom on average, and a compound carries its elements' errors in proportion.", "A label such as O1 counts that element's sites, in the structure's order.", "The formation energy is relative to bcc Ba, bcc Nb, rhombohedral Sb and O₂ molecules.", "Our list of phases has no other structure of this formula, so none was compared.", "The gap in r²SCAN is typically 20 to 30% too narrow, by our tests."], "values": {"formation_energy_eV_per_atom": -2.696, "energy_above_hull_meV_per_atom": 90, "cohesive_energy_eV_per_atom": 5.71, "band_gap_eV": 2.44, "gap_is_direct": true, "least_direct_gap_eV": 2.44, "density_g_per_cm3": 5.99, "volume_Å3_per_atom": 16.22, "magnetic_order": "none", "formation_energy_with_spin_orbit_eV_per_atom": -2.692, "band_gap_with_spin_orbit_eV": 2.42, "least_direct_gap_with_spin_orbit_eV": 2.42, "dimensions_of_bonding": 3, "is_polar": false, "nearest_neighbours_Å": {"Nb–O": 1.85, "Sb–O": 1.98, "Ba–O": 2.72}, "neighbours": {"Ba": "11 O at 2.72 to 3.39 Å [1 more O at 3.77 Å]", "Nb": "6 O (2 at 1.85, 2 at 1.98 and 2 at 2.23 Å) [NbO₆ octahedron, uneven bonds, angles 83 to 99°]", "Sb": "6 O (2 at 1.98, 2 at 2.21 and 2 at 2.85 Å)", "O1": "1 Nb at 1.98 Å, 1 Sb at 2.21 Å (Nb–O–Sb 163°) and 3 Ba (1 at 2.72 and 2 at 3.05 Å)", "O2": "1 Nb at 1.85 Å, 4 Ba (2 at 2.82 and 2 at 3.39 Å) and 1 Sb at 2.85 Å", "O3": "1 Sb at 1.98 Å, 1 Nb at 2.23 Å (Sb–O–Nb 173°) and 4 Ba (2 at 2.97 and 2 at 3.03 Å)"}, "shortest_distances_of_other_pairs_Å": {"Ba–Sb": 3.6, "Ba–Nb": 3.63}, "lowest_mixture_of_other_formulas": [{"formula": "Ba5Nb4O15", "space_group": "P-3m1", "share_of_atoms": 0.6, "formation_energy_eV_per_atom": -3.21, "structure_is_from": "the Materials Project"}, {"formula": "Ba2Sb2O5", "space_group": "Pnma", "share_of_atoms": 0.225, "formation_energy_eV_per_atom": -2.276, "structure_is_from": "the Materials Project"}, {"formula": "BaSb2O4", "space_group": "C2/m", "share_of_atoms": 0.175, "formation_energy_eV_per_atom": -1.984, "structure_is_by_analogy": true}], "energy_above_that_mixture_meV_per_atom": 90}, "structure": {"origin_choice": 2, "cell": {"a": 6.048, "b": 8.28, "c": 6.477}, "sites": [["Ba", "4e", 0.25, 0.5066, 0.2396], ["Nb", "2a", 0.25, 0.25, 0.769], ["Sb", "2b", 0.25, 0.75, 0.7797], ["O", "4e", 0.25, 0.0149, 0.8211], ["O", "4f", 0.0164, 0.25, 0.5835], ["O", "4f", 0.5004, 0.25, 0.0215]], "relaxed_in": "r²SCAN", "before_relaxation": {"source": "a calculated one from the Alexandria database", "space_group": "Pmmn", "origin_choice": 2, "cell": {"a": 6.116, "b": 8.413, "c": 6.5}, "sites": [["Ba", "4e", 0.25, 0.5066, 0.2348], ["Nb", "2a", 0.25, 0.25, 0.7611], ["Sb", "2b", 0.25, 0.75, 0.7766], ["O", "4e", 0.25, 0.0152, 0.8134], ["O", "4f", 0.0147, 0.25, 0.5734], ["O", "4f", 0.5003, 0.25, 0.0195]]}}, "notes_on_the_results": {"notes": ["Through its 11 O, Ba shares faces with 4 Ba, 3 Nb and 3 Sb, edges with 2 Ba, 1 Nb and 1 Sb, and corners with 10 Ba. Through its 6 O, Nb shares faces with 6 Ba, edges with 2 Ba, and corners with 6 Sb. Through its 6 O, Sb shares faces with 6 Ba, edges with 2 Ba, and corners with 6 Nb.", "No moments survive from a start with parallel spins.", "The band gap is direct, at the zone-boundary point k = (0, 0, 0.5). Here k is in the reciprocal axes of the conventional cell."]}, "run_times": {"relaxation_and_ground_state": ["The learned potential PET-MAD, first guess at the structure, which DFT may not use (20 atoms): 13 s on 4 vCPUs (AMD EPYC).", "r²SCAN single point, 3 runs (20 atoms): from 11 s (24 k-points) to 22 s (120 k-points) on 4 vCPUs (AMD EPYC), summing to 50 s.", "r²SCAN relaxation (20 atoms, 36 k-points, 7 steps): 11 s on 16 vCPUs (AMD EPYC).", "r²SCAN single point with band energies (20 atoms, 36 k-points, bands at 55 k-points): 10 s on 16 vCPUs (AMD EPYC).", "r²SCAN single point with band energies, 2 runs (20 atoms, 36 k-points): 14 s (bands at 13 k-points) and 15 s (bands at 7 k-points) on 4 vCPUs (AMD EPYC).", "r²SCAN+SOC single point with band energies (20 atoms, 24 k-points, bands at 11 k-points): 15 s on 16 vCPUs (AMD EPYC).", "Together these used 16 vCPU-minutes."]}}